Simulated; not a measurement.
{"formula": "CsBaB3O6", "space_group": "P321", "property": "point defect", "of": {"defect": "O vacancy", "site": ["O", "6g", 0.0853, 0.5009, 0.7041]}, "method": {"name": "r²SCAN supercell at one k-point, searched from several starting structures in PBEsol, corrected for its size, and set against HSE06's band edges", "program": "VASP 6.6.1, with our DFT code for the band edges and the permittivity, and pydefect 0.10.1 for the correction", "known_error": "Seven anion vacancies' levels were 0.6 eV from measured ones on average; formation energies were 0.5 eV off for Schottky and Frenkel pairs, nearly all in halides, and a like calculation of neutral oxygen vacancies was 0.8 eV off."}, "notes": ["The remaining notes are on the crystal's structure and ground state.", "The gap in r²SCAN is typically 20 to 30% too narrow, by our tests."], "caution": "Some of these results are doubtful; see the notes after them.", "structure": {"cell": {"a": 12.556, "c": 7.495}, "sites": [["Cs", "3e", 0.3034, 0, 0], ["Cs", "3e", 0.635, 0, 0], ["Ba", "3f", 0.2962, 0, 0.5], ["Ba", "3f", 0.6311, 0, 0.5], ["B", "6g", 0.0417, 0.9124, 0.7143], ["B", "6g", 0.2048, 0.5791, 0.7112], ["B", "6g", 0.2666, 0.5353, 0.2902], ["O", "6g", 0.0407, 0.1245, 0.2817], ["O", "6g", 0.0853, 0.5009, 0.7041], ["O", "6g", 0.0854, 0.8367, 0.7043], ["O", "6g", 0.208, 0.414, 0.2978], ["O", "6g", 0.2061, 0.6038, 0.2867], ["O", "6g", 0.2487, 0.7066, 0.7145]], "relaxed_in": "r²SCAN", "starting_structure": "a calculated one from the Materials Project"}, "values": {"host_band_gap_eV": 5.67, "stable_charges": [2, 0], "further_charges_may_be_stable": true, "transition_levels": [{"charges": "+2/0", "above_valence_band_eV": 2.82, "below_conduction_band_eV": 2.85}], "formation_energy_with_fermi_level_at_valence_band_top_eV": {"+2": -3.58, "+1": -0.73, "0": 2.06}, "formation_energy_with_fermi_level_in_mid_gap_eV": 2.06, "growth_for_these_energies": {"favours_the_defect": "most", "chemical_potentials_from_elements_at_0_K_eV": {"O": -4.45}, "in_equilibrium_with": ["solid BaB₂O₄ from our own calculations", "solid BaB₆ from the Materials Project", "solid Ba₃(BO₃)₂ from our own calculations"]}, "opposite_growth": {"chemical_potentials_from_elements_at_0_K_eV": {"O": -1.1}, "in_equilibrium_with": ["O₂ gas at 1000 K and 1 bar"], "adds_to_formation_energy_eV": 3.35}, "capture_of_a_carrier": {"charge_before": 1, "captures": "hole", "zero_phonon_line_eV": 2.85, "relaxation_energy_eV": 2.25, "mean_phonon_energy_meV": 90, "huang_rhys_factor": null, "classical_barrier_to_nonradiative_capture_eV": 0.04, "emission_peak_if_radiative_eV": null, "emission_width_at_300_K_eV": null}}, "ground_state": {"method": "r²SCAN", "program": "our DFT code", "energy_above_hull_meV_per_atom": 3, "magnetic_order": "none"}, "notes_on_the_results": {"notes": ["Charges from +2 to 0 were calculated, in a supercell of 132 atoms whose images lie 12.6 Å apart. There, at one mean-value k-point, away from Γ, VASP relaxed eight defect structures with PBEsol, and then, with r²SCAN, the best at each charge that the defect held. A relaxation stops, often at its first step in the second functional, once it is predicted to gain under 4 meV more in the first or 8 meV in the second, and that gain is counted. One that runs out of steps may have up to 50 meV left. The size correction (after Kumagai and Oba) uses a static permittivity taken as 7.3 to 7.6 by axis. In our DFT code's perturbation theory with r²SCAN a polar vibration is too near zero in frequency to fix the permittivity, and that vibration is taken as real and very soft. Of two sites it is on the one that is lowest at a charge of +2, by 1.53 eV in PBEsol. Its other charges were started only there, and on another site its levels may differ. Of the six sites that O has, only three were calculated.", "Aligned by the mean electrostatic potential, HSE06's valence-band top lies 0.84 eV below r²SCAN's, and its conduction-band bottom 0.32 eV above r²SCAN's, whose gap is 4.50 eV with the supercell's settings. Unless it is said below, a deep level stays put while those edges move, so its depth changes by that edge's shift.", "The level (+2/0) takes more than one electron at once, but there the charge +1 lies 0.03 eV higher, so near that a negative U isn't shown.", "At a charge of +2, one B atom nearby moves 1.4 Å away from the site, and then has 3 O at 1.35 to 1.42 Å. At a charge of 0, its nearest B (at first 1.32 Å away) moves about 0.1 Å inwards.", "These energies put the crystal 3 meV per atom above its competing phases of other formulas, which is within the functional's error, so it is taken as level with them, which narrows the chemical potentials' range or fixes them.", "At a charge of +1 the defect can capture a hole from the valence-band top, which frees 2.85 eV. The atoms then move, by 5.1 amu^½ Å in mass-weighted distance, and give 2.25 eV to phonons, so the emission peaks at 0.60 eV. Of that relaxation, 0.25 eV is the correction for the cell's size, mostly for the ions' polarisation beyond it. The motion and its forces are only those within the cell. By the forces that set off that motion, the phonons' mean energy is 90 meV, and so the Huang–Rhys factor is 25. That makes the band 1.06 eV wide at half its height in the cold, and 1.09 eV at 300 K. The two states' parabolas cross 0.04 eV up, which is the classical barrier to capture without light. Any error in HSE06's gap passes into these energies. This capture is at the level (+2/+1), 2.85 eV above the valence-band top and 2.82 eV below the conduction-band bottom. That isn't among the levels above, since the state at a charge of +1 misses being stable by 0.03 eV where it comes nearest. In that state, with one unpaired electron and 59% of the atoms' spin on one B, its nearest B (at first 1.32 Å away) moves about 0.4 Å outwards. Stiff modes rule the phonons' mean energy, and far softer ones the atoms' motion, so that Huang–Rhys factor can't be trusted. By these energies so much of what the capture frees goes to phonons that it would hardly give light, so its peak and width are only for information. In our tests in GaN, this method's emission peaks were 0.15 to 0.9 eV too low.", "It didn't settle on every site, so a lower one may have been missed. No run was made at a negative charge, since the search stops where PBEsol shows no level of the defect's own for more electrons, so such a state isn't ruled out.", "O₂ is taken as no richer than at 1000 K and 1 bar, and all else is at 0 K. With the Fermi level less than 1.79 eV above the valence-band top its energy is below zero, so it would form until it had pushed the Fermi level back.", "Only the nearest neighbours are listed, so longer bonds may be left out. HSE06 often makes so wide a gap too narrow, by a few tenths of an eV or, in the widest, by over 2 eV, so levels may lie further from one edge or both than is given, and one just inside the true gap may be missed. The edges' error also passes into the formation energies of charged states, and of those with a shallow or localised carrier."]}, "run_times": {"this_property": ["Our DFT code, r²SCAN single point (66 atoms, 9 k-points): 33 s on 4 vCPUs (Intel Xeon).", "Our DFT code, HSE06 single point (66 atoms, 9 k-points): 4.0 min on 32 vCPUs (Intel Xeon).", "Our DFT code, r²SCAN single point with band energies (66 atoms, 36 k-points, bands at 4 k-points): 17 s on 16 vCPUs (AMD EPYC).", "Our DFT code, r²SCAN DFPT Γ-point phonons, permittivity and Born charges with their ground state (66 atoms, 9 k-points, further k-points of its own for the field's response): 5.8 min on 16 vCPUs (Intel Xeon).", "pydefect, finite-size charge corrections, 9 runs: 2 to 4 s each on 4 vCPUs (AMD EPYC), summing to 24 s.", "Its runs, timed or not, include those on the perfect crystal, and any on an element, but not those behind its hull of competing phases."]}}